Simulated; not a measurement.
{"formula": "ScAuSi", "space_group": "P-6m2", "property": "surface energy and work function", "of": {"face": "(0 0 0 1)", "terminations": ["Au, with Si at 0.56 Å beneath it as cut", "Sc, with Au at 1.47 Å beneath it as cut"]}, "method": {"name": "r²SCAN on a slab", "program": "dft", "known_error": "In our r²SCAN tests, work functions were 0.2 eV too low on average and up to 0.7 (37 faces of 16 crystals), and five elements' mean surface energies within 21% of measurement; compounds' are untested."}, "notes": ["The surface stress is rough: in our test on one face of a metal, it went from 0.8 to 1.9 N/m with the mesh and the thickness.", "The cut breaks 19.4 Sc–Au (2.85 Å), 19.4 Sc–Si (3.17 Å), 6.5 Au–Au (2.95 Å) and 6.5 Sc–Sc (3.43 Å) bonds per nm², for the two new faces together.", "The slab's two sides differ, so its energy and stress are their means, and any pair of numbers is in the order of the terminations.", "The slab is bare and stoichiometric. A learned potential (PET-OMat) chose its cut and starting positions, from which r²SCAN relaxed it, with its middle held. A reconstruction may have been missed, and no other thickness was tried.", "The values leave out spin–orbit coupling."], "values": {"mean_surface_energy_J_per_m2": 1.4, "work_function_eV": [4.48, 3.09], "mean_tensile_surface_stress_averaged_over_directions_N_per_m": -0.7, "outer_atoms_move_out_from_slab_middle_A": [{"Au": -0.4}, {"Sc": -0.16}]}, "structure": {"cell": {"a": 4.222, "c": 6.87}, "sites": [["Sc", "1a", 0, 0, 0], ["Sc", "1b", 0, 0, 0.5], ["Au", "2h", "1/3", "2/3", 0.2146], ["Si", "2i", "2/3", "1/3", 0.296]], "relaxed_in": "r²SCAN", "starting_structure": "a measured one from the Crystallography Open Database", "slab": {"atoms": 12, "thickness_A": 13.7, "surface_cell": {"a": 4.22, "b": 4.22, "gamma": 120.0}}}, "ground_state": {"method": "r²SCAN", "program": "dft", "energy_above_hull_meV_per_atom": 0, "magnetic_order": "none"}, "notes_on_the_results": {"notes": ["The remaining notes are on the crystal's structure and ground state.", "Spin–orbit coupling takes the ground state's density of states at the Fermi level from 0.12 to 0.15 per eV per atom."]}, "run_times": {"this_property": ["The learned potential PET-OMat, first guess at the structure, which DFT may not use (6 atoms): 7 s on 4 vCPUs (Intel Xeon).", "The learned potential PET-OMat, screening and relaxations of candidate slabs, 4 runs (at most 112 atoms): from 32 s (1 face) to 3.6 min (12 faces) on 16 vCPUs (AMD EPYC), summing to 6.0 min.", "r²SCAN relaxation in a fixed cell, 5 runs (cell with vacuum): from 11 s (12 atoms, 81 k-points, 5 steps) to 4.2 min (60 atoms, 25 k-points, 7 steps) on 16 vCPUs (AMD EPYC), summing to 7.4 min.", "r²SCAN single point, 4 runs: from 25 s (12 atoms, 169 k-points, cell with vacuum) to 1.9 min (6 atoms, 1,911 k-points) on 4 vCPUs (AMD EPYC), summing to 4.1 min.", "r²SCAN single point, 5 runs: from 33 s (24 atoms, 104 k-points, cell with vacuum) to 4.4 min (60 atoms, 49 k-points, cell with vacuum) on 16 vCPUs (AMD EPYC), summing to 8.4 min.", "Together these used 6.1 vCPU-hours.", "These runs were for 5 cuts of its faces together."]}}